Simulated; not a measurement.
{"formula": "SrAl2Si2", "space_group": "P6_3/mmc", "property": "electric field gradients and quadrupole couplings", "method": {"name": "r²SCAN", "program": "dft", "known_error": "In our tests on 74 crystals, 83 quadrupole couplings of various elements lay typically 10% from the measured ones, and within 25% four times in five, though small ones can be far off."}, "notes": ["The gradients are for atoms at rest. Vzz is the tensor's principal value of largest size. A coupling is the size of eQVzz/h, for the isotope's tabulated quadrupole moment Q (Stone, IAEA, INDC(NDS)-0833, 2021)."], "caution": "Some of these results are doubtful; see the notes after them.", "structure": {"cell": {"a": 4.187, "c": 14.917}, "sites": [["Sr", "2b", 0, 0, 0.25], ["Al", "4f", "1/3", "2/3", 0.0624], ["Si", "4f", "1/3", "2/3", 0.6105]], "relaxed_in": "r²SCAN", "starting_structure": "a calculated one from the Alexandria database"}, "values": {"sites": {"Sr": {"Vzz_1e21_V_per_m2": -3.22, "asymmetry": 0.0, "isotope": "87Sr", "quadrupole_coupling_size_MHz": 23.8, "highest_NQR_line_MHz": 3.96}, "Al": {"Vzz_1e21_V_per_m2": 0.18, "asymmetry": 0.0, "Vzz_axis": "along c (towards a neighbouring Si)", "isotope": "27Al", "quadrupole_coupling_size_MHz": 0.652, "highest_NQR_line_MHz": 0.196}, "Si": {"Vzz_1e21_V_per_m2": -0.04, "asymmetry": 0.0}}}, "ground_state": {"method": "r²SCAN", "program": "dft", "energy_above_hull_meV_per_atom": 22, "magnetic_order": "none"}, "notes_on_the_results": {"notes": ["By Löwdin's projections, Al's p orbital along the axis of Vzz holds 0.65 electrons, and the two across it 0.63 each on average. These counts move charge from anions to cations, so they compare only between sites with like neighbours, and to about 0.03 electron. In our tests an imbalance of under 0.2 electron followed the gradient poorly.", "At Sr and Si, a coarser mesh of k-points may change the gradient by up to a quarter, or by 0.04 × 10²¹ V/m² where it is small.", "The remaining notes are on the crystal's structure and ground state.", "The crystal lies 22 meV per atom above another structure of this formula, one from the Materials Project in space group P-3m1.", "The ground state's bands, in r²SCAN, touch or overlap only slightly, and that functional can close a real gap."]}, "run_times": {"this_property": ["r²SCAN single point with electric field gradients, 2 runs (10 atoms): 4 s (1,125 k-points) and 8 s (2,400 k-points) on 16 vCPUs (Intel Xeon).", "r²SCAN single point (10 atoms, 576 k-points): 17 s on 4 vCPUs (Intel Xeon).", "Together these used 4.3 vCPU-minutes."]}}